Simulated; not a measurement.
{"formula": "GdBi2O4Cl", "space_group": "P4/mmm", "property": "magnetic ground state among collinear orders", "method": {"name": "r²SCAN", "program": "dft", "known_error": "On compounds whose moments are Gd's in our tests, it told rightly whether a magnet has a net moment or is an antiferromagnet in 74 of 88, and gave a net moment to 14 of the 68 antiferromagnets. Its competing phases and elements may have used one too. Put on one zero, their energies agreed within 0.13 meV per atom in nine of ten, but about one magnetic run in fifty ended in another state."}, "notes": ["The moments are spins alone, and a site's is that within a sphere whose radius is about 0.4 of its atom's shortest bond.", "The values with spin–orbit coupling rest on a further run, with no atom moved and the spins started along c. All the others leave it out.", "The gap in r²SCAN is typically 20 to 30% too narrow, by our tests.", "With spin–orbit coupling a gap in r²SCAN is usually too narrow, so it needn't be nearer the real one than the gap without."], "caution": "Some of these results are doubtful; see the notes after them.", "structure": {"cell": {"a": 3.885, "c": 9.02}, "sites": [["Gd", "1a", 0, 0, 0], ["Bi", "2h", 0.5, 0.5, 0.2787], ["O", "4i", 0, 0.5, 0.157], ["Cl", "1b", 0, 0, 0.5]], "relaxed_in": "r²SCAN", "starting_structure": "a measured one from the Crystallography Open Database"}, "values": {"magnetic_order": "antiferromagnetic", "kind_of_order_is_decided_in_this_method": true, "net_moment_μB_per_formula_unit": 0.0, "site_moments_μB": {"Gd": [6.89, -6.89]}, "with_spin_orbit": {"sizes_of_spin_moments_μB": {"Gd": 6.86}}, "without_it_on_the_same_k_points": {"sizes_of_spin_moments_μB": {"Gd": 6.89}}, "list_of_orders": [{"order": "the ground state's order (spins opposed in all of the Gd–Gd pairs at 3.88 Å and all at 9.02 Å)", "energy_meV_per_magnetic_atom": -0.8}, {"order": "spins opposed in all of the Gd–Gd pairs at 3.88 Å and none at 9.02 Å", "energy_meV_per_magnetic_atom": -0.8}, {"order": "spins opposed in half of the Gd–Gd pairs at 3.88 Å and none at 9.02 Å", "energy_meV_per_magnetic_atom": -0.6}, {"order": "spins opposed in half of the Gd–Gd pairs at 3.88 Å and all at 9.02 Å", "energy_meV_per_magnetic_atom": -0.6}, {"order": "parallel spins", "energy_meV_per_magnetic_atom": 0}]}, "ground_state": {"method": "r²SCAN", "program": "dft", "energy_above_hull_meV_per_atom": 0}, "notes_on_the_results": {"notes": ["By their coarse meshes of k-points, the list's energies can be several meV off.", "The lowest orders that were compared lie within 1 meV per magnetic atom of each other, so in this method the crystal would order only below about 10 K, if at all, unless other pairs of spins couple more strongly.", "Spins are opposed in all of the Gd–Gd pairs at 3.88 Å and in none at 5.49 Å. The spins form alternating (111) layers, 2.6 Å apart.", "This is the lowest state found from six collinear starts. The list's distances and energies, per Gd, are from rougher runs with fewer k-points, on the structure relaxed from parallel spins. With the full k-points, and relaxed only where that promised a gain, this state lies 0.8 meV per Gd below parallel spins. Relaxing this order promised next to no gain, so its structure is the one to which the parallel start relaxed. The list leaves out further states, from 0.0 up."]}}